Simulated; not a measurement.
{"material": "amorphous Hf₉₁Lu₉ oxide", "family": "amorphous high-κ oxides", "design": {"base": "Hf", "second": "Lu", "second_percent": 9, "third": null, "third_percent": 0, "fourth": null, "fourth_percent": 0, "nitrogen": 0}, "nominal_atomic_percent": {"Hf": 30.8, "Lu": 3.05, "O": 66.16}, "method": "One cell of this glass, which learned potentials quenched from the melt and DFT then relaxed. One cell's values scatter about the glass's. Springs kept the hot anions from pairing. So fast a quench leaves more disorder than a real glass has, and the composition may really crystallise or unmix. VASP then calculated the cells in r²SCAN+rVV10 at one k-point, without spin. A cell counts as relaxed if no force is over 0.15 eV/Å. A learned potential proposes how the ions follow a strain or a field, and directions in which it slides are pinned. That can leave one cell's modulus a fifth too high. The moduli are Voigt's averages, an upper bound. Neighbours are counted within 1.32 times the cation's usual distance to its three nearest anions, and their means are over the cations. The mean bond length averages each kind of bond's median. The formation energy is from the elements' crystals and molecules, whose runs had their own cutoff and k-meshes, with no correction. The electrons' responses are plain r²SCAN's. The spectrum is of independent electrons on a finer mesh, with the empty bands raised by HSE06's shift. Tauc's line is fitted where α is 30,000 to 200,000 per cm, and no gap is given where it ends well below the cells' lowest transitions. The index is at 633 nm, from ε∞ in a finite field, with that spectrum's dispersion.", "check_against_measurements": {"summary": "Against measurements on dense films and bulk glasses of oxides and oxynitrides, this method's mean error, and its root-mean-square error in a change, were: density 1% low and 5% (45 cases); Young's modulus 18% low and 21% (29 cases); index 1% high and 3% (34 cases); dielectric constant κ 3% low and 37% (76 cases); Tauc gap 13% low and 23% (31 cases, and 1 with no value). Over amorphous materials of all sorts, they were 1% high and 2% for 50 bond lengths, and 1% high and 13% for 53 coordination numbers. No formation energy or thermal conductivity was compared.", "properties": {"density": {"bar": "met", "least_change_taken_as_resolved": "12%"}, "Young's modulus": {"bar": "missed, with an error in a change of 21% (23% among films), against a bar of 11% and 64% for predicting no change", "least_change_taken_as_resolved": "26%"}, "refractive index": {"bar": "missed, with an error in a change of 4.1% among films, against a bar of 3.5% and 19% for predicting no change", "least_change_taken_as_resolved": "7%"}, "dielectric constant κ": {"bar": "missed, with an error in a change of 37% (45% among films), against a bar of 15% and 90% for predicting no change", "least_change_taken_as_resolved": "57%"}, "Tauc gap": {"bar": "missed, with an error in a change of 23%, against a bar of 9% and 39% for predicting no change", "least_change_taken_as_resolved": "26%"}, "mean bond length": {"bar": "missed, with an error in a change of 2.7% among films, against a bar of 2% and 22% for predicting no change", "least_change_taken_as_resolved": "4%"}, "mean coordination number": {"bar": "missed, with an error in a change of 13% (15% among films), against a bar of 10% and 69% for predicting no change", "least_change_taken_as_resolved": "17%"}}}, "atoms_in_the_cell": {"Hf": 30, "Lu": 4, "O": 66}, "density_g_per_cm3": 9.463, "youngs_modulus_gpa": 159.411, "mean_coordination": 6.412, "mean_bond_length_angstrom": 2.128, "formation_energy_ev_per_atom": -3.752, "static_dielectric_constant": 17.625, "refractive_index": 2.075, "tauc_gap_ev": 5.585, "bulk_modulus_gpa": 128.614, "shear_modulus_gpa": 61.624, "electronic_dielectric_constant": 4.182, "hse06_gap_between_levels_at_gamma_ev": 5.185, "failures": [], "structure_from_the_learned_potential": {"cubic_cell_side_angstrom": 10.795, "positions_angstrom": {"Hf": [[3.058, 2.303, 8.029], [5.748, 8.462, 0.819], [6.732, 2.353, 5.175], [7.591, 2.693, 9.54], [0.425, 6.921, 4.041], [7.424, 0.116, 7.47], [4.603, 4.86, 5.329], [4.337, 10.291, 6.672], [9.632, 9.58, 0.859], [2.063, 6.32, 9.608], [9.678, 10.007, 5.246], [5.421, 7.626, 8.432], [1.122, 3.695, 3.393], [7.124, 10.27, 2.769], [8.639, 4.886, 4.075], [4.353, 4.44, 10.259], [4.844, 0.462, 10.251], [10.177, 6.168, 1.163], [1.39, 10.304, 9.554], [8.792, 2.492, 1.676], [0.547, 3.295, 9.954], [3.956, 8.721, 3.746], [1.884, 8.136, 6.625], [1.643, 0.736, 4.901], [9.93, 2.271, 6.556], [2.32, 1.15, 1.534], [7.775, 5.837, 10.027], [1.996, 8.894, 1.461], [5.573, 2.747, 2.289], [7.438, 5.277, 6.914]], "Lu": [[3.344, 5.896, 2.45], [1.312, 4.781, 6.506], [9.808, 8.128, 8.375], [6.667, 7.555, 4.837]], "O": [[7.557, 6.966, 8.294], [0.152, 0.545, 6.366], [5.685, 6.428, 6.635], [6.661, 0.839, 9.277], [6.105, 6.852, 10.471], [9.429, 2.588, 10.52], [2.407, 4.015, 9.252], [6.223, 1.052, 3.522], [2.862, 4.544, 4.027], [0.938, 6.599, 7.886], [1.727, 8.188, 10.321], [9.372, 6.49, 3.07], [5.072, 3.203, 4.215], [2.671, 9.633, 5.383], [0.188, 3.416, 7.849], [6.052, 3.78, 6.525], [8.826, 0.46, 1.908], [8.608, 4.944, 0.878], [3.89, 7.995, 1.584], [10.058, 9.843, 9.755], [3.13, 1.224, 6.269], [6.314, 4.332, 9.762], [8.409, 4.473, 8.572], [1.014, 5.573, 2.364], [5.235, 9.303, 5.146], [0.746, 10.595, 0.898], [4.163, 1.806, 1.102], [0.023, 8.311, 5.476], [0.391, 5.269, 10.393], [9.939, 3.531, 2.916], [2.935, 5.59, 0.435], [10.785, 5.075, 4.775], [4.019, 6.116, 8.979], [5.884, 0.971, 6.44], [2.88, 10.282, 2.768], [8.626, 1.751, 8.037], [1.974, 6.55, 5.468], [1.189, 2.805, 1.104], [6.087, 9.396, 7.564], [9.336, 7.244, 10.384], [6.687, 5.387, 4.415], [8.135, 9.24, 4.2], [5.801, 10.511, 1.127], [8.82, 9.503, 7.119], [0.905, 9.27, 7.944], [5.927, 8.572, 2.922], [8.51, 3.597, 5.738], [6.976, 2.418, 0.748], [0.018, 8.167, 1.732], [0.172, 10.632, 3.868], [2.102, 7.781, 3.211], [8.385, 0.946, 5.581], [1.453, 1.517, 9.252], [4.473, 6.76, 4.202], [7.512, 3.211, 3.189], [3.295, 3.992, 6.718], [4.899, 4.452, 1.496], [7.805, 8.891, 1.185], [2.988, 10.452, 0.147], [2.224, 1.942, 3.361], [4.488, 2.498, 9.4], [0.772, 2.741, 5.248], [5.083, 9.15, 9.867], [3.605, 0.234, 8.527], [3.682, 8.383, 7.488], [8.543, 6.377, 5.713]]}}, "structure_relaxed_by_dft": {"cubic_cell_side_angstrom": 10.766, "positions_angstrom": {"Hf": [[3.065, 2.296, 8.021], [5.737, 8.437, 0.814], [6.708, 2.354, 5.159], [7.539, 2.669, 9.501], [0.411, 6.922, 4.02], [7.4, 0.106, 7.449], [4.595, 4.856, 5.332], [4.327, 10.27, 6.655], [9.605, 9.574, 0.871], [2.05, 6.292, 9.571], [9.656, 9.992, 5.23], [5.406, 7.604, 8.413], [1.118, 3.683, 3.368], [7.097, 10.26, 2.752], [8.633, 4.861, 4.061], [4.339, 4.43, 10.24], [4.828, 0.458, 10.231], [10.149, 6.144, 1.158], [1.363, 10.266, 9.527], [8.766, 2.519, 1.646], [0.53, 3.273, 9.918], [3.954, 8.708, 3.732], [1.883, 8.118, 6.595], [1.649, 0.739, 4.886], [9.897, 2.252, 6.531], [2.298, 1.146, 1.528], [7.751, 5.808, 10.004], [1.988, 8.871, 1.46], [5.552, 2.741, 2.285], [7.428, 5.26, 6.885]], "Lu": [[3.341, 5.886, 2.445], [1.306, 4.744, 6.456], [9.775, 8.057, 8.331], [6.67, 7.556, 4.83]], "O": [[7.549, 6.944, 8.277], [0.164, 0.531, 6.35], [5.668, 6.411, 6.636], [6.654, 0.792, 9.263], [6.08, 6.825, 10.442], [9.39, 2.565, 10.462], [2.412, 3.984, 9.246], [6.187, 1.061, 3.523], [2.836, 4.532, 4.046], [0.925, 6.567, 7.853], [1.716, 8.155, 10.292], [9.329, 6.479, 3.051], [5.058, 3.216, 4.207], [2.674, 9.617, 5.371], [0.194, 3.39, 7.827], [6.037, 3.76, 6.526], [8.784, 0.481, 1.891], [8.588, 4.886, 0.888], [3.88, 7.974, 1.583], [10.024, 9.803, 9.732], [3.124, 1.23, 6.25], [6.295, 4.328, 9.739], [8.387, 4.452, 8.555], [1.016, 5.573, 2.358], [5.242, 9.312, 5.119], [0.74, 10.56, 0.899], [4.127, 1.833, 1.078], [0.038, 8.306, 5.458], [0.386, 5.243, 10.358], [9.908, 3.522, 2.917], [2.912, 5.57, 0.43], [10.739, 5.068, 4.745], [4.005, 6.091, 8.954], [5.866, 0.975, 6.433], [2.876, 10.267, 2.764], [8.586, 1.747, 8.001], [1.967, 6.537, 5.436], [1.135, 2.791, 1.114], [6.08, 9.345, 7.525], [9.313, 7.203, 10.365], [6.685, 5.353, 4.475], [8.127, 9.225, 4.17], [5.756, 10.493, 1.147], [8.8, 9.471, 7.086], [0.903, 9.237, 7.916], [5.924, 8.543, 2.905], [8.49, 3.586, 5.726], [6.938, 2.414, 0.738], [0.01, 8.143, 1.745], [0.176, 10.613, 3.836], [2.099, 7.78, 3.214], [8.37, 0.946, 5.555], [1.458, 1.509, 9.247], [4.483, 6.746, 4.205], [7.486, 3.207, 3.173], [3.301, 3.981, 6.726], [4.897, 4.463, 1.511], [7.773, 8.881, 1.162], [2.973, 10.416, 0.148], [2.228, 1.945, 3.348], [4.525, 2.488, 9.363], [0.755, 2.732, 5.221], [5.078, 9.133, 9.835], [3.608, 0.24, 8.504], [3.673, 8.361, 7.472], [8.559, 6.376, 5.71]]}}, "run_times": ["melt and quench on the learned potential PET-MAD-S 1.6 (with VASP's single points, to correct its pressure), 6 runs (98 to 103 atoms): 5,828 to 15,591 s each on 4 vCPUs (AMD EPYC).", "r²SCAN+rVV10 relaxation in VASP, 6 runs (98 to 103 atoms): 884 to 3,746 s each on 16 vCPUs (AMD EPYC, Intel Xeon).", "r²SCAN response to a field in VASP, 4 runs (98 to 103 atoms): 1,812 to 2,919 s each on 16 vCPUs (AMD EPYC).", "r²SCAN+rVV10 force constants in VASP, 4 runs (98 to 103 atoms): 861 to 1,534 s each on 16 vCPUs (AMD EPYC).", "r²SCAN+rVV10 elastic constants in VASP, 6 runs (98 to 103 atoms): 1,092 to 2,067 s each on 16 vCPUs (AMD EPYC, Intel Xeon).", "HSE06 levels in VASP, 4 runs (98 to 103 atoms): 309 to 585 s each on 16 vCPUs (AMD EPYC).", "r²SCAN optical spectrum in VASP, 4 runs (98 to 103 atoms): 700 to 1,945 s each on 16 vCPUs (AMD EPYC, Intel Xeon)."]}